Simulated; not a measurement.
{"formula": "C2H6Zn", "space_group": "P2_1/c", "property": "spin–orbit splittings at the band edges", "method": {"name": "r²SCAN with spin–orbit coupling", "program": "dft", "known_error": "In our tests on 11 semiconductors with no atom heavier than tellurium, r²SCAN's split-off energies were typically 5% under the measured ones (in Carrier and Wei, arXiv:cond-mat/0403409), while its gaps are usually too narrow, and its spin splittings have had only one test against measurement (Sakano et al., arXiv:1205.3005)."}, "notes": ["The bands, and so the gap, were made self-consistent with spin–orbit coupling, with no atom moved.", "The crystal has an inversion, which with time reversal keeps every level twofold, so no band's spins are split.", "Coordinates of k are in the reciprocal axes of the conventional cell.", "The remaining notes are on the crystal's structure and ground state.", "In a crystal of molecules, the gap in r²SCAN+rVV10 was typically 35 to 45% narrower than by G₀W₀ in our tests."], "values": {"r²SCAN_gap_without_the_coupling_eV": 4.69, "r²SCAN_gap_with_the_coupling_eV": 4.69, "valence_top_at": "near k = (0.24, 0.22, 0.25)", "conduction_bottom_at": "Γ", "valence_spin_splitting_meV": 0, "valence_spin_splitting_coefficient_α_eV_Å": 0, "conduction_spin_splitting_meV": 0, "conduction_spin_splitting_coefficient_α_eV_Å": 0}, "structure": {"cell": {"a": 7.464, "b": 7.016, "c": 7.909, "beta": 127.13}, "sites": [["Zn", "4e", 0.2494, 0.0939, 0.2624], ["C", "4e", 0.065, 0.6115, 0.7423], ["C", "4e", 0.4287, 0.2001, 0.7761], ["H", "4e", 0.0804, 0.741, 0.6748], ["H", "4e", 0.1118, 0.0682, 0.8558], ["H", "4e", 0.1139, 0.6478, 0.8996], ["H", "4e", 0.3177, 0.0838, 0.6738], ["H", "4e", 0.4534, 0.6432, 0.5636], ["H", "4e", 0.5246, 0.2523, 0.2206]], "relaxed_in": "r²SCAN+rVV10", "starting_structure": "a measured one from the Crystallography Open Database"}, "ground_state": {"method": "r²SCAN+rVV10", "program": "dft", "energy_above_hull_meV_per_atom": 157, "magnetic_order": "none"}, "notes_on_the_results": {"notes": ["Without the coupling, neither edge is a threefold level that lies clear of the other bands, so no split-off energy is given.", "The remaining notes are on the crystal's structure and ground state.", "Its volume ends 14% smaller and its cell's b ends 6% shorter than in the measured structure from which it began. The calculation leaves out thermal and zero-point expansion."]}, "run_times": {"this_property": ["r²SCAN single point (36 atoms, 36 k-points): 17 s on 4 vCPUs (Intel Xeon).", "r²SCAN single point (36 atoms, 120 k-points): 17 s on 16 vCPUs (Intel Xeon).", "r²SCAN single point with band energies, 3 runs (36 atoms, 36 k-points): from 9 s (bands at 30 k-points) to 20 s (bands at 93 k-points) on 16 vCPUs (Intel Xeon), summing to 44 s.", "r²SCAN+SOC single point with band energies (36 atoms, 36 k-points, with a search for the band edges over many further k-points): 28 s on 16 vCPUs (Intel Xeon).", "Together these used 25 vCPU-minutes."]}}